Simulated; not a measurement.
{"material": "amorphous Zr₆₃Ti₃₂Ni₅", "family": "amorphous metals", "design": {"base": "Zr", "second": "Ti", "second_percent": 32, "third": "Ni", "third_percent": 5, "fourth": null, "fourth_percent": 0}, "nominal_atomic_percent": {"Ni": 5.0, "Ti": 32.0, "Zr": 63.0}, "method": "One cell of this glass, which learned potentials quenched from the melt and DFT then relaxed. One cell's values scatter about the glass's. So fast a quench leaves more disorder than a real glass has, and the composition may really crystallise or unmix. VASP then calculated the cells in r²SCAN at one k-point, without spin. A cell counts as relaxed if no force is over 0.15 eV/Å. For the moduli, our DFT code relaxed the atoms of this cell further, to a tolerance of 0.01 eV/Å, in r²SCAN at one k-point, at VASP's volume and with spin treated as in VASP. Atoms moved by up to 0.39 Å, so the moduli are of a slightly different structure from the other values'. Our DFT code then relaxed the atoms again under each of six strains, at ±1%. A cell gives no moduli if an atom then moves by over 0.15 Å. One k-point is coarse for a metal, so a finer mesh could move the moduli either way. The moduli are Voigt's averages, an upper bound. Neighbours are counted within the mean of their solid-angle shells, and their means are over the atoms. The mean bond length averages each kind of bond's median. The formation energy is from the elements' crystals and molecules, whose runs had their own cutoff and k-meshes, with no correction.", "check_against_measurements": {"summary": "Against measurements on amorphous metals, this method's mean error, and its root-mean-square error in a change, were: density 3% high and 9% (31 cases); Young's modulus 9% low and 17% (58 cases, and 2 with no value). Over amorphous materials of all sorts, they were 1% high and 2% for 50 bond lengths, and 1% high and 13% for 53 coordination numbers. No formation energy or thermal conductivity was compared. Magnetisations were compared almost only for alloys rich in Fe, Co and Ni. The spins start parallel, so a dilute alloy can keep a moment here and really be no ferromagnet, as Co₄₅Y₅₅ did, with 0.12 T. Moduli for which DFT relaxed the atoms under strain, as here, weren't compared with measurements. In those that were, a learned potential proposed how the atoms shift, which relaxes them less fully, and so gives stiffer values. So this record's method is probably further below measured moduli, on average, than that comparison shows.", "properties": {"density": {"bar": "missed, with an error in a change of 9%, against a bar of 5.5% and 80% for predicting no change", "least_change_taken_as_resolved": "10%"}, "Young's modulus": {"bar": "unchecked", "least_change_taken_as_resolved": "22%"}}}, "atoms_in_the_cell": {"Ni": 5, "Ti": 32, "Zr": 63}, "density_g_per_cm3": 6.073, "youngs_modulus_gpa": 56.464, "mean_coordination": 12.06, "mean_bond_length_angstrom": 3.072, "formation_energy_ev_per_atom": 0.091, "bulk_modulus_gpa": 96.838, "shear_modulus_gpa": 20.125, "failures": [], "structure_from_the_learned_potential": {"cubic_cell_side_angstrom": 12.755, "positions_angstrom": {"Ni": [[4.584, 3.294, 9.384], [8.02, 10.204, 2.077], [6.524, 5.766, 5.148], [11.993, 8.161, 6.604], [8.302, 7.196, 10.736]], "Ti": [[1.579, 8.399, 5.182], [9.869, 5.12, 1.754], [6.339, 2.109, 11.545], [5.165, 10.13, 8.64], [12.278, 12.373, 7.591], [5.9, 1.529, 2.585], [9.205, 11.709, 0.502], [10.167, 6.454, 12.114], [4.517, 0.776, 10.018], [11.309, 4.541, 4.062], [5.22, 9.101, 1.178], [5.972, 3.846, 0.762], [6.423, 11.824, 1.082], [4.385, 2.089, 7.187], [10.101, 9.557, 11.447], [8.513, 4.025, 12.307], [1.741, 0.821, 6.477], [7.953, 4.144, 6.229], [8.021, 1.569, 0.845], [2.105, 11.229, 4.701], [1.533, 4.817, 12.611], [3.819, 7.597, 7.894], [9.342, 1.692, 11.03], [3.998, 9.611, 5.89], [3.747, 6.503, 5.362], [3.527, 11.133, 2.2], [12.296, 9.344, 0.081], [8.896, 6.086, 4.388], [3.816, 8.478, 3.316], [10.768, 10.03, 7.558], [3.831, 3.337, 11.651], [9.234, 7.976, 6.487]], "Zr": [[5.249, 5.873, 2.877], [9.871, 4.421, 9.7], [3.3, 3.12, 1.912], [9.919, 12.002, 9.478], [4.293, 6.188, 0.06], [1.277, 0.314, 2.358], [2.204, 5.975, 2.84], [10.67, 5.479, 6.79], [4.007, 12.156, 7.289], [12.414, 2.956, 6.753], [9.866, 8.349, 1.583], [4.706, 10.796, 11.513], [12.126, 0.959, 4.512], [1.483, 10.186, 7.413], [12.512, 10.125, 9.95], [3.994, 0.587, 4.402], [6.945, 12.719, 8.472], [8.053, 9.46, 8.965], [7.673, 3.79, 3.034], [9.611, 2.457, 4.673], [1.894, 3.0, 4.627], [0.89, 9.424, 2.58], [2.67, 9.078, 10.086], [0.338, 3.4, 2.116], [7.153, 2.924, 8.875], [9.658, 2.018, 7.754], [11.33, 7.612, 4.212], [5.819, 10.896, 3.764], [6.274, 5.087, 10.783], [3.014, 5.779, 10.083], [10.63, 7.526, 9.17], [11.421, 3.7, 12.234], [4.953, 3.573, 4.734], [8.477, 12.718, 3.25], [0.938, 7.174, 8.123], [2.106, 2.292, 9.226], [7.481, 9.329, 12.212], [4.127, 0.711, 0.266], [7.399, 12.195, 11.177], [6.882, 1.321, 5.678], [0.158, 4.554, 9.515], [10.745, 1.654, 1.715], [6.241, 8.016, 6.409], [11.234, 11.261, 2.309], [7.929, 6.248, 8.324], [5.481, 7.865, 10.389], [11.984, 1.622, 9.712], [1.788, 11.21, 12.661], [9.654, 12.342, 6.135], [7.024, 8.124, 3.348], [9.129, 9.852, 4.417], [6.964, 10.892, 6.381], [2.519, 4.405, 7.287], [7.386, 6.481, 0.672], [0.627, 5.694, 5.408], [12.11, 10.631, 5.138], [0.222, 7.045, 11.138], [1.852, 12.248, 9.825], [11.69, 12.414, 12.055], [12.38, 6.487, 1.49], [1.217, 1.819, 12.251], [5.336, 5.072, 7.56], [2.35, 8.228, 0.369]]}}, "structure_relaxed_by_dft": {"cubic_cell_side_angstrom": 12.745, "positions_angstrom": {"Ni": [[4.556, 3.312, 9.466], [7.77, 9.864, 1.841], [6.639, 5.812, 5.261], [12.025, 8.118, 6.553], [8.24, 7.21, 10.609]], "Ti": [[1.629, 8.364, 5.17], [9.8, 5.021, 1.718], [6.315, 2.098, 11.604], [5.211, 10.041, 8.588], [12.309, 12.289, 7.562], [5.965, 1.376, 2.701], [9.232, 11.572, 0.724], [9.951, 6.487, 12.089], [4.353, 0.808, 10.089], [11.341, 4.603, 3.928], [5.123, 9.128, 1.129], [6.02, 3.857, 0.811], [6.357, 11.789, 0.971], [4.42, 2.061, 7.356], [10.1, 9.568, 11.488], [8.49, 3.968, 12.317], [1.796, 0.901, 6.449], [8.051, 4.147, 6.242], [8.068, 1.555, 0.858], [2.079, 11.277, 4.712], [1.465, 4.843, 12.442], [3.639, 7.624, 7.794], [9.331, 1.706, 11.015], [3.983, 9.661, 5.804], [3.744, 6.441, 5.335], [3.604, 11.239, 2.237], [12.357, 9.329, 0.106], [8.852, 6.094, 4.22], [3.784, 8.45, 3.292], [10.74, 9.923, 7.445], [3.782, 3.389, 11.705], [9.066, 7.955, 6.307]], "Zr": [[5.366, 5.811, 3.003], [9.835, 4.459, 9.648], [3.458, 3.068, 1.98], [9.946, 11.854, 9.421], [4.348, 6.214, 0.173], [1.369, 0.404, 2.435], [2.295, 5.903, 2.796], [10.711, 5.571, 6.683], [3.94, 12.138, 7.409], [12.332, 2.995, 6.691], [9.905, 8.342, 1.617], [4.759, 10.857, 11.404], [12.169, 1.019, 4.514], [1.424, 10.086, 7.37], [12.517, 10.038, 9.973], [4.051, 0.601, 4.516], [6.842, 0.017, 8.621], [8.023, 9.456, 8.893], [7.674, 3.666, 3.11], [9.723, 2.502, 4.646], [1.968, 3.058, 4.57], [1.02, 9.367, 2.581], [2.656, 9.132, 10.045], [0.434, 3.362, 2.075], [7.109, 2.967, 8.931], [9.559, 2.009, 7.772], [11.353, 7.658, 4.212], [5.889, 10.964, 3.685], [6.37, 5.125, 10.854], [2.982, 5.763, 10.082], [10.563, 7.555, 9.164], [11.425, 3.751, 12.159], [4.993, 3.577, 4.885], [8.626, 12.725, 3.324], [0.845, 7.096, 8.14], [2.025, 2.252, 9.265], [7.384, 9.264, 12.036], [4.131, 0.787, 0.303], [7.559, 12.198, 11.266], [6.937, 1.399, 5.779], [0.125, 4.498, 9.456], [10.784, 1.696, 1.67], [6.128, 8.084, 6.456], [11.513, 11.329, 2.226], [7.949, 6.217, 8.234], [5.374, 7.789, 10.275], [11.839, 1.59, 9.62], [1.799, 11.204, 12.715], [9.77, 12.313, 6.184], [6.881, 8.201, 3.489], [9.153, 9.963, 4.253], [7.009, 10.981, 6.366], [2.528, 4.382, 7.292], [7.414, 6.575, 0.814], [0.689, 5.699, 5.344], [12.1, 10.681, 5.087], [12.716, 6.964, 11.181], [1.67, 12.221, 9.91], [11.587, 12.399, 12.001], [12.377, 6.418, 1.477], [1.188, 1.78, 12.255], [5.304, 5.147, 7.657], [2.309, 8.158, 0.261]]}}, "run_times": ["tight r²SCAN relaxation in our DFT code, 5 runs (100 atoms): 105 to 167 s each on 16 vCPUs (AMD EPYC, Intel Xeon).", "r²SCAN relaxations in our DFT code at a strain of each sign, 22 runs (100 atoms): 109 to 389 s each on 16 vCPUs (AMD EPYC, Intel Xeon)."]}